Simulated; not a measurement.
{"formula": "Ba4InIrO8", "space_group": "Cmmm", "property": "lattice thermal conductivity", "of": {"temperature_K": 600}, "method": {"name": "the phonons' Boltzmann equation with three-phonon, four-phonon and isotope scattering but none by spins, and wave-like tunnelling between branches, on forces from r²SCAN", "program": "The DFT code, phono3py 4.13 and FourPhonon 1.3, with our own scripts for the force constants", "known_error": "Our test against measurement left out runs that failed such a check."}, "notes": ["The crystal is taken as perfectly ordered, and any mixing of its elements on one kind of site, as in a solid solution, would usually lower the conductivity, and greatly if their masses differ widely.", "An element's sites are numbered in the order in which the structure lists them.", "Wavevectors q are in the reciprocal axes of the conventional cell. After ≡ comes the shortest equivalent one.", "The values leave out spin–orbit coupling.", "The remaining notes are on the crystal's structure and ground state.", "The magnetic orders were compared without spin–orbit coupling, which is strong on Ir, and can change which is lowest.", "r²SCAN can choose the wrong magnetic order, or give one to a crystal that really has none."], "caution": "Some of these results are doubtful; see the notes after them.", "structure": {"cell": {"a": 5.904, "b": 13.144, "c": 5.906}, "sites": [["Ba", "4i", 0, 0.3572, 0], ["Ba", "4j", 0, 0.1421, 0.5], ["In", "2a", 0, 0, 0], ["Ir", "2c", 0.5, 0, 0.5], ["O", "4i", 0, 0.1606, 0], ["O", "4j", 0, 0.3515, 0.5], ["O", "8o", 0.2582, 0, 0.2645]], "relaxed_in": "r²SCAN", "starting_structure": "a guess, made by putting other elements into another crystal's structure, and relaxing or resizing it with learned potentials"}, "values": {"conductivity_W_per_m_K": null}, "ground_state": {"method": "r²SCAN", "program": "dft", "energy_above_hull_meV_per_atom": 0, "magnetic_order": "antiferromagnetic"}, "notes_on_the_results": {"notes": ["Those differ slightly, which adds to the error of any difference between the runs, and can by itself fail a check.", "The conductivity isn't settled, since the fitted force constants miss the cubic forces by 26.7%, where the limit is 25%. That is a failure of the fit, which in a magnet or a metal can come of the electrons changing their state as the atoms move.", "The solution itself came to 1.78 W/(m K), as a mean over directions. That and the figures below may be far off, and count as no values. The force constants were fitted to the forces in 50 randomly displaced supercells, with Born charges found by perturbation theory with PBEsol+U, on the crystal as relaxed in that, with a U of 2.5 eV on Ir.", "By direction, the solution came to 1.93 W/(m K) along a, 1.59 along b and 1.80 along c.", "The forces are those of the antiferromagnetic state that was calculated, at 0 K. Its spins then have less symmetry than the crystal, so the fit averages the force constants over their domains, and misses the harmonic forces by 8.1%. Heat that the spins carry is left out, and so is their scattering of phonons. That scattering would lower the lattice's part, above all where the spins are disordered. In our test at 300 K, MnF₂, MnO and MnTe, and NiO and Fe₂O₃ with a U, came out at 0.7 to 1.4 times their measured conductivities, but Cr₂O₃ at 3.4 times.", "The heat capacity is 2.43 MJ/(m³ K). In displacements as large as classical thermal motion's, the cubic forces are 26% of the harmonic ones. The strongest bonds set that figure, which says little of a loosely held atom. Over all the modes, most of which carry little heat, the phonons' widths are on average 8.0% of their frequencies. Four-phonon collisions make 13% of the scattering of those that carry the heat.", "Half of the heat is carried by phonons below 48 cm⁻¹, and nine tenths below 188, in a spectrum that reaches 709 and whose widest gap runs from 380 to 415. Half is carried by free paths of over 14 nm, in modes that hold 0.74% of the heat capacity. Half is carried by phonons that are faster than 2.3 km/s, and half by those that live longer than 4.6 ps. These medians follow whichever modes still carry the heat, so more scattering can raise them.", "By frequency, in steps of 50 cm⁻¹ from zero, the shares of the heat are 54, 26, 7, 4, 2, 1 and 2%, with 4% above 350. By branch, counted from the lowest at each wavevector, the first 6 carry 28, 24, 22, 1, 1 and 1%, and the other 36 together 23%.", "These are the 8 modes with the largest shares of the heat on this mesh of 486 wavevectors, each with its number of equivalent wavevectors, its frequency, speed and lifetime, and their joint share: branch 3 at q = (1/9, 0, 0), ×2, 30 cm⁻¹, 4.7 km/s, 15 ps, 2.9%; branch 3 at q = (1/9, 1/3, 1/9), ×8, 56 cm⁻¹, 4.2 km/s, 4.7 ps, 2.7%; branch 3 at q = (0, 1/3, 0), ×2, 41 cm⁻¹, 4.7 km/s, 9.0 ps, 2.5%; branch 3 at q = (0, 1/3, 1/9), ×4, 48 cm⁻¹, 4.3 km/s, 7.2 ps, 2.5%; branch 1 at q = (0, 1/3, 0), ×2, 19 cm⁻¹, 2.1 km/s, 43 ps, 2.5%; branch 3 at q = (0, 0, 1/9), ×2, 29 cm⁻¹, 4.5 km/s, 14 ps, 2.5%; branch 3 at q = (1/9, 1/3, 0), ×4, 49 cm⁻¹, 4.3 km/s, 6.7 ps, 2.4%; branch 1 at q = (0, 0, 1/9), ×2, 15 cm⁻¹, 2.4 km/s, 48 ps, 2.4%. The modes nearest Γ also stand for the longer waves that the mesh misses, so their shares, and those of the lowest frequencies, depend on the mesh.", "It would be 13% higher without four-phonon scattering, the same with one isotope of each element, and the same by relaxation times, which treat every collision as resisting the flow. Tunnelling between modes gives 24% of it, or 0.43 W/(m K), which is left out of the shares of the heat above. Our own correction for the longest sound waves, which phono3py's mesh samples poorly, gives 12% of the conductivity. In grains of 100 nm, whose walls scatter every phonon, it is 1.52 W/(m K), or 85% as much. That includes 0.43 W/(m K) of tunnelling, which was calculated again with the walls' scattering added to the modes' widths. Of the heat in those grains, tunnelling aside, half is carried below 54 cm⁻¹ and nine tenths below 217, and the lowest three branches carry 68%. With tunnelling, the conductivity within such a grain is 1.68 W/(m K) along a, 1.31 along b and 1.56 along c. Tunnelling isn't calculated again for the mean values without four-phonon scattering and with one isotope of each element, but is held at 0.43 W/(m K).", "By the fitted force constants, the lowest optical mode at Γ is 75 cm⁻¹, moving the atoms mostly along c, with 70% of its kinetic energy on Ba (65% on Ba2) and 30% on O (15% on O1); and the lowest mode of the waves that double the cell, at the zone-boundary point q = (1, 0, 0) ≡ (0, 1, 0), is 44 cm⁻¹, moving the atoms mostly along c, with 52% of its kinetic energy on Ba (29% on Ba2 and 23% on Ba1), 22% on Ir, 14% on In and 12% on O. A mode can be low because its atoms are heavy, so these shares needn't show which atom is held most loosely.", "At 600 K its phonons are strongly damped. Heat then also shifts their frequencies, which is left out, and can change the value by a third or more.", "A separate calculation of its harmonic spectrum, by frozen waves, found no imaginary mode at its own wavevectors.", "The remaining notes are on the crystal's structure and ground state.", "Without a U, the gap in r²SCAN of a compound with moments on an open d shell can be several times too narrow.", "By the formula's charges, its Ir has four 5d electrons, and in an octahedron spin–orbit coupling usually leaves such an ion with no moment (J = 0). So the real crystal may well have no moments on Ir, and no order of them. In our tests K₂OsBr₆ and Ba₂YIrO₆ kept their moments even with the coupling, though both are really non-magnetic (Warzanowski et al., doi:10.1103/PhysRevB.108.125120, 2023; and Hammerath et al., arXiv:1707.06027, 2017)."]}, "run_times": {"this_property": ["Drawing of randomly displaced supercells: 2 s on 4 vCPUs (Intel Xeon).", "r²SCAN single point, 53 runs (spin-polarised): from 2.1 min (84 atoms, 18 k-points) to 13 min (140 atoms, 3×3×3 k-mesh) on 16 vCPUs, summing to 4.7 h.", "r²SCAN single point, with its SCF unconverged (140 atoms, 12 k-points, spin-polarised): 93 min on 16 vCPUs (AMD EPYC).", "r²SCAN single point (140 atoms, 12 k-points, spin-polarised): 2.1 h on 32 vCPUs (Intel Xeon).", "PBEsol+U single point, 6 runs (28 atoms, 18 k-points, spin-polarised): 16 to 23 s each on 4 vCPUs (AMD EPYC), summing to 2.0 min.", "PBEsol+U single point, 2 runs (28 atoms, spin-polarised): 20 s (100 k-points) and 21 s (96 k-points) on 16 vCPUs (AMD EPYC).", "PBEsol+U search for the lowest filling of the orbitals (28 atoms, 9 k-points, spin-polarised, light settings): 80 s on 4 vCPUs (AMD EPYC).", "PBEsol+U relaxation (28 atoms, 45 k-points, spin-polarised, 6 steps): 23 s on 16 vCPUs (AMD EPYC).", "PBEsol+U single point with band energies, 2 runs (28 atoms, 100 k-points, spin-polarised): 31 s (bands at 46 k-points) and 52 s (bands at 106 k-points) on 16 vCPUs (AMD EPYC).", "PBEsol+U DFPT permittivity and Born charges with their ground state (28 atoms, 100 k-points, further k-points of its own for the field's response, spin-polarised): 4.5 min on 16 vCPUs (Intel Xeon).", "phono3py and FourPhonon, phonon Boltzmann transport with three-phonon scattering and randomly sampled four-phonon processes, after a fit of force constants to given forces (14 atoms, 486 three-phonon q-points): 4.7 min on 16 vCPUs (AMD EPYC).", "Together these used 169 vCPU-hours."]}}